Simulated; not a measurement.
{"formula": "Ba2FeGe2O7", "space_group": "P-42_1m", "property": "band gap and magnetic moments under pressure", "method": {"name": "r²SCAN+U (U = 2.5 eV on Fe), from cells of slightly less and more volume with the shape and atoms relaxed, at 0 K", "program": "dft", "known_error": "In our tests of r²SCAN on nine mostly stiff crystals without moments, the gap's dE/d ln V was on average 1.0 eV from the measured one and its dE/dP 7 meV per GPa, though a soft crystal's error per GPa can be many times that, and those tests say nothing of a magnet's slopes."}, "notes": ["The remaining notes are on the crystal's structure and ground state.", "In our tests on oxides, the gap in r²SCAN with a U missed measured ones by 0.5 eV on average, and was about as often too wide as too narrow.", "r²SCAN+U can choose the wrong magnetic order, or give one to a crystal that really has none."], "caution": "Some of these results are doubtful; see the notes after them.", "structure": {"cell": {"a": 8.516, "c": 5.493}, "sites": [["Ba", "4e", 0.1662, 0.6662, 0.4921], ["Fe", "2a", 0, 0, 0], ["Ge", "4e", 0.3615, 0.8615, 0.0351], ["O", "2c", 0, 0.5, 0.8419], ["O", "4e", 0.3642, 0.8642, 0.7209], ["O", "8f", 0.0793, 0.1879, 0.8187]], "relaxed_in": "r²SCAN+U (U = 2.5 eV on Fe)", "starting_structure": "a calculated one from the Materials Project"}, "values": {"gap_slope_with_pressure_meV_per_GPa": -4.0, "gap_slope_with_log_volume_eV": 0.32, "least_direct_gap_slope_with_log_volume_eV": 0.27, "log_moment_slope_with_log_volume": 0.02, "hydrostatic_bulk_modulus_GPa": 80.2}, "ground_state": {"method": "r²SCAN+U", "program": "dft", "energy_above_hull_meV_per_atom": 0, "band_gap_eV": 1.89, "magnetic_order": "antiferromagnetic"}, "notes_on_the_results": {"notes": ["With 2% less and more volume (steps of 0.02 in ln V), and the shape and atoms relaxed, in the same magnetic order, the pressure changes by +1.67 and −1.53 GPa, which is a bulk modulus of 80.2 GPa. Each 1% of volume changes a by 0.29% and c by 0.42%.", "The r²SCAN+U gap changes by −7 meV when squeezed and by +6 meV when stretched, so dE/d ln V is 0.32 eV and dE/dP is −4.0 meV per GPa.", "The least direct gap changes by −6 meV when squeezed and by +5 meV when stretched, so its dE/d ln V is 0.27 eV and its dE/dP is −3.3 meV per GPa.", "The integral of the spin density's size, which is 0.34 μB per atom, changes by −0.04% when squeezed and by +0.04% when stretched, so d ln m/d ln V is 0.02.", "A slope of under 1 eV in the volume is within the method's error, so even its sign is unsure.", "The remaining notes are on the crystal's structure and ground state.", "The lowest calculated mixture of competing phases rests on the fitted energy of Fe, with which that metal's compounds are usually off by 0.1 eV for each of its atoms, and seldom by over 0.3. Alloys and other metal-rich compounds of Fe are left out in r²SCAN+U, and one of them might lower the mixture."]}, "run_times": {"this_property": ["r²SCAN+U relaxation in a fixed cell, 5 runs (24 atoms, 90 k-points, spin-polarised): from 35 s (2 steps) to 73 s (5 steps) on 16 vCPUs (AMD EPYC), summing to 4.6 min.", "r²SCAN+U single point with band energies, 3 runs (24 atoms, 90 k-points, bands at 35 k-points, spin-polarised): 38 to 45 s each on 16 vCPUs (AMD EPYC), summing to 2.1 min.", "Together these used 1.8 vCPU-hours."]}}